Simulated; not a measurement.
{"formula": "Ni12GaSb3", "space_group": "P4/mmm", "property": "Mössbauer parameters", "of": {"nucleus": "121Sb"}, "method": {"name": "r²SCAN", "program": "dft", "known_error": "In our tests its isomer shifts missed 16 measured ones by 0.5 mm/s on average, and its quadrupole couplings missed 83 measured ones of various elements, three of them Sb's, by 10% in the median."}, "notes": ["The parameters are for atoms at rest. Velocities are for the γ ray of 37.13 keV. The coupling is eQVzz, for the ground level's tabulated quadrupole moment Q of −543 mb (Stone, IAEA, INDC(NDS)-0833, 2021). A site's number counts its element's sites in the structure's order.", "The isomer shift is against InSb, from the density at the nucleus by a straight line that is fitted to the measured shifts of 16 sites. In our tests that line put InSb itself at +0.47 mm/s, and not at zero. How well it ranks similar crystals hasn't been tested.", "Spin–orbit coupling is left out, which can move the gradients at and beside Sb. In our tests it moved some heavy elements' by next to nothing, and Bi's in Bi₂Se₃ by over half."], "caution": "Some of these results are doubtful; see the notes after them.", "structure": {"cell": {"a": 3.665, "c": 14.504}, "sites": [["Ni", "1a", 0, 0, 0], ["Ni", "1b", 0, 0, 0.5], ["Ni", "2g", 0, 0, 0.2472], ["Ni", "4i", 0, 0.5, 0.1175], ["Ni", "4i", 0, 0.5, 0.3726], ["Ga", "1c", 0.5, 0.5, 0], ["Sb", "1d", 0.5, 0.5, 0.5], ["Sb", "2h", 0.5, 0.5, 0.2423]], "relaxed_in": "r²SCAN", "starting_structure": "a calculated one from the Alexandria database"}, "values": {"sites": {"Sb1": {"isomer_shift_mm_per_s": 3.03, "quadrupole_coupling_mm_per_s": -0.23, "Vzz_1e21_V_per_m2": 0.52, "asymmetry": 0, "Vzz_axis": "along c"}, "Sb2": {"isomer_shift_mm_per_s": 2.95, "quadrupole_coupling_mm_per_s": -0.79, "Vzz_1e21_V_per_m2": 1.79, "asymmetry": 0, "Vzz_axis": "along c"}}, "mean_isomer_shift_mm_per_s": 2.98}, "ground_state": {"method": "r²SCAN", "program": "dft", "energy_above_hull_meV_per_atom": 21, "magnetic_order": "none"}, "notes_on_the_results": {"notes": ["At Sb1, a coarser mesh of k-points changes the quadrupole coupling by 0.02 mm/s.", "By Löwdin's projections, Sb1's valence shell holds 1.61 s and 3.59 p electrons, of which the p orbital along the axis of Vzz holds 1.20 electrons, and the two across it 1.20 each on average; Sb2's valence shell holds 1.61 s and 3.57 p electrons, of which the p orbital along the axis of Vzz holds 1.17 electrons, and the two across it 1.20 each on average. These counts move charge from anions to cations, so they compare only between sites with like neighbours, and to about 0.03 electron. In our tests an imbalance of under 0.2 electron followed the gradient poorly. In a few test crystals an s electron was worth about −19 mm/s of shift, and a p electron +1."]}, "run_times": {"this_property": ["r²SCAN single point with electric field gradients (16 atoms, 972 k-points): 28 s on 16 vCPUs (AMD EPYC).", "r²SCAN single point with electric field gradients (16 atoms, 484 k-points): 40 s on 4 vCPUs (AMD EPYC).", "r²SCAN single point (16 atoms, 1,176 k-points): 45 s on 16 vCPUs (AMD EPYC).", "Together these used 22 vCPU-minutes."]}}